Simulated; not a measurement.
{"formula": "CsSbSe2", "space_group": "P2_1/c", "property": "relaxed structure and ground state", "method": {"name": "r²SCAN", "program": "VASP 6.6.1", "in_general": "The crystal is relaxed with density functional theory in VASP, a plane-wave PAW code, using r²SCAN, a meta-GGA functional, with spin. DFT starts from a learned potential's guess (PET-MAD or PET-OMat) where that lies near the starting structure, and from the starting structure too where the guess goes far. A few collinear magnetic orders are tried wherever a moment survives, and the relaxation keeps the starting symmetry unless such an order lowers it. All this is at 0 K, for perfectly ordered crystals, without zero-point energy, spin–orbit coupling, a Hubbard U or long-range dispersion forces. VASP gives the energies, forces and stresses, and our own optimiser moves the atoms and the cell, with the stress corrected for the finite cutoff."}, "structure": {"cell": {"a": 7.843, "b": 10.28, "c": 7.494, "beta": 102.2}, "sites": [["Cs", "4e", 0.1598, 0.564, 0.2864], ["Sb", "4e", 0.4073, 0.1655, 0.362], ["Se", "4e", 0.1827, 0.2476, 0.5449], ["Se", "4e", 0.3192, 0.5707, 0.8009]], "relaxed_in": "r²SCAN", "starting_structure": "a measured one from the Crystallography Open Database", "before_relaxation": {"space_group": "P2_1/c", "cell": {"a": 15.47, "b": 10.161, "c": 7.422, "beta": 102.07}, "sites": [["Cs", "4e", 0.1638, 0.061, 0.2057], ["Cs", "4e", 0.3268, 0.5705, 0.2808], ["Sb", "4e", 0.0443, 0.6689, 0.1373], ["Sb", "4e", 0.4498, 0.1643, 0.3532], ["Se", "4e", 0.0854, 0.0627, 0.7108], ["Se", "4e", 0.1523, 0.7426, 0.9416], ["Se", "4e", 0.3315, 0.2482, 0.0303], ["Se", "4e", 0.4061, 0.5771, 0.8084]]}}, "values": {"volume_Å3_per_atom": 36.91, "density_g_per_cm3": 4.64, "formation_energy_eV_per_atom": -0.845, "cohesive_energy_eV_per_atom": 2.92, "band_gap_eV": 1.55, "least_direct_gap_eV": 1.74, "magnetic_order": "none"}, "measured": ["Measured at an unlisted temperature: a = 15.470 Å, b = 10.161 Å, c = 7.422 Å and β = 102.07° (Doklady Akademii Nauk SSSR 252, 872, 1980; COD 1540205). The relaxed volume is 3.5% larger. The relaxed crystal is more symmetric than the measured one: its cell's shape differs by strains of up to 0.2%, and its atoms are displaced by up to 0.17 Å. The measured crystal has twice as many atoms in its primitive cell."], "notes_on_the_results": {"notes": ["Relaxed CsSbSe₂: space group P2_1/c, 16 atoms in the primitive cell, 36.91 Å³ per atom, 4.64 g/cm³", "The crystal began in space group P2_1/c with 32 atoms in the primitive cell, and ended within 0.03 Å of this higher symmetry.", "Neighbours: Cs has 9 Se at 3.70 to 4.49 Å and 3 Sb (1 at 3.93, 1 at 4.47 and 1 at 4.52 Å). Sb has 4 Se at 2.54 to 3.11 Å [SbSe₄, with angles of 88 to 176°]. Se1 has 2 Sb at 2.59 and 2.79 Å (100° apart) and 4 Cs at 3.70 to 3.77 Å. Se2 has 2 Sb at 2.54 and 3.11 Å (92° apart) and 5 Cs at 3.79 to 4.49 Å.", "DFT ends in this structure both from the starting structure and from a learned potential's guess.", "Formation energy: −0.845 eV per atom, from bcc Cs (space group Im-3m), rhombohedral Sb (space group R-3m) and trigonal Se (space group P3_121).", "Magnetism: no moments survive from a start with parallel spins.", "Band gap (r²SCAN): 1.55 eV, indirect, from a point near k = (0.05, 0, 0.38) to the zone-boundary point k = (0.5, 0, 0). The least direct gap is 1.74 eV, at the zone-boundary point k = (0.5, 0, 0). Here k is in the reciprocal axes of the conventional cell."]}, "run_times": {"this_calculation": ["The learned potential PET-MAD, first guess at the structure, which DFT may not use (32 atoms): 12 s on 4 vCPUs (AMD EPYC).", "VASP, r²SCAN single point, 2 runs (32 atoms, 4 k-points, spin-polarised, light settings): 6.7 to 10 min each on 16 vCPUs (Intel Xeon).", "VASP, r²SCAN single point (16 atoms, 8 k-points, spin-polarised, light settings): 8.7 min on 4 vCPUs (AMD EPYC).", "The learned potential PET-OMat, finite-difference Hessian to precondition DFT's relaxation, 6 runs: from 11 s to 18 s (both of those: 32 atoms) on 4 vCPUs (AMD EPYC), summing to 81 s.", "VASP, r²SCAN relaxation, 5 runs: from 9.2 min (16 atoms, 8 k-points, 4 steps) to 52 min (32 atoms, 4 k-points, 10 steps) on 16 vCPUs (AMD EPYC), summing to 1.9 h.", "VASP, r²SCAN relaxation (32 atoms, 24 k-points, 3 steps): 27 min on 32 vCPUs (AMD EPYC).", "VASP, r²SCAN single point with band energies (16 atoms, 16 k-points, bands at 103 k-points): 17 min on 16 vCPUs (AMD EPYC).", "Together these used 54 vCPU-hours."]}}